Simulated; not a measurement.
{"material": "amorphous Al₀.₈Y₀.₂O₁.₅ on GaN", "family": "amorphous insulators on GaN and silicon carbide", "design": {"channel": "GaN", "host": "Al", "guest": "Y", "share": 0.2, "nitrogen": 0}, "what": "one cell of amorphous Al₀.₈Y₀.₂O₁.₅", "formula": "Al37Y9O69", "method": "Quenched from the melt with the learned potential PET-MAD, which also gave the vibrations, and relaxed with its cell in r²SCAN (our DFT code). The gap with vibrations is from one snapshot, so its difference from the gap at rest is noisy. A gap is at Γ. It passes over one filled level for every 20 anions, and up to as many empty ones that are spread over fewer than ten atoms. Our DFT code is version 0.2.0, and VASP is version 6.6.1, in our patched build r10. PET-MAD gives forces in two ways, as the gradient of its energy and by a quicker direct prediction, which needn't agree with it. This cell was quenched with the gradient, and the glasses in the method's own check against measurements with the direct forces. The optical permittivity is from r²SCAN in VASP.", "check_against_measurements": {"summary": "Barriers for holes were compared with 18 photoemission values from three groups, mostly of simple oxides on GaN. A change of insulator within one group's values was 0.63 eV off, against 1.03 eV for predicting no change, but among the metal oxides alone it was hardly better than predicting no change. Barriers for electrons failed the same check (1.6 eV off, no better than no change), and oxynitrides, the interface's own dipole and the other properties are unchecked.", "properties": {"barrier for holes": {"bar": "missed, with an error in a change of 0.63 eV, where 0.5 was allowed and predicting no change gives 1.03", "least_change_taken_as_resolved": "0.65 eV"}}, "failed": {"barrier for electrons": "an error in a change of 1.63 eV, against a bar of 0.50 and 1.60 for predicting no change"}}, "known_limit": "Against 12 measured cases on GaN and SiC, ten of this method's conduction edges were within about 0.8 eV, as often high as low. MgO's was about 3 eV too low, and that of an oxide of Al and Ti 1.5 eV too high. So a change in the barrier for electrons between insulators was no better than predicting none.", "caveats": ["By our own rule, a cell is partly crystallised if its cations' strongest Bragg peak is over half a perfect crystal's. Glassy ones have 0.15 to 0.4 of it, and some lie between.", "The hybrid's gaps of these glasses can miss those of real films by about 2 eV either way. Silica's is 9.9 eV against a measured 8.9 (Afanas'ev and Stesmans, 2000), and MgO's barriers on GaN are 2.3 eV for holes and 0.1 for electrons, against a measured 1.2 and 2.8 (Supardan and colleagues, 2019)."], "quench_ps": 13.8, "partly_crystallised": false, "density_g_cm3": 3.559, "optical_permittivity_zz": 3.006, "gap_ev": {"r2scan": 4.407, "hse06": 5.433, "dielectric_dependent_pbe0": 6.976, "dielectric_dependent_pbe0_with_vibrations": 6.705}, "cations": {"Al": {"anions_around": 4.378, "median_bond_angstrom": 1.786}, "Y": {"anions_around": 7.333, "median_bond_angstrom": 2.353}}, "largest_force_left_ev_angstrom": 0.025, "structure_from_learned_potential": {"lattice_angstrom": [[11.066, 0.0, 0.0], [0.0, 11.066, 0.0], [0.0, 0.0, 11.066]], "sites_fractional": [["O", 0.3622, 0.4169, 0.4953], ["Al", 0.4797, 0.7028, 0.6483], ["O", 0.5574, 0.1857, 0.4517], ["O", 0.5482, 0.4205, 0.8709], ["Al", 0.8984, 0.4555, 0.195], ["O", 0.5156, 0.665, 0.9447], ["Y", 0.7424, 0.2213, 0.0736], ["Y", 0.1656, 0.4195, 0.4629], ["Al", 0.5467, 0.0604, 0.0352], ["O", 0.9962, 0.2791, 0.6456], ["O", 0.7903, 0.2367, 0.5111], ["Al", 0.8485, 0.5431, 0.7737], ["O", 0.845, 0.1361, 0.2807], ["Al", 0.4703, 0.3177, 0.9625], ["O", 0.9798, 0.9545, 0.0957], ["Y", 0.7785, 0.9484, 0.2128], ["Al", 0.5377, 0.9773, 0.7183], ["Al", 0.0744, 0.3707, 0.7512], ["O", 0.2117, 0.3529, 0.107], ["Al", 0.3348, 0.8831, 0.0843], ["O", 0.5092, 0.6121, 0.5105], ["O", 0.2395, 0.0859, 0.7007], ["O", 0.4512, 0.7974, 0.1547], ["O", 0.1225, 0.6091, 0.1225], ["O", 0.9219, 0.8861, 0.3339], ["Al", 0.0023, 0.7806, 0.7616], ["O", 0.8042, 0.8464, 0.8415], ["O", 0.323, 0.1898, 0.4685], ["Al", 0.0196, 0.0088, 0.949], ["O", 0.6746, 0.0565, 0.7474], ["O", 0.2436, 0.6122, 0.5319], ["Al", 0.2499, 0.7758, 0.4868], ["O", 0.3689, 0.7369, 0.3753], ["O", 0.972, 0.4838, 0.5084], ["O", 0.987, 0.368, 0.2937], ["O", 0.1041, 0.7687, 0.4077], ["O", 0.1859, 0.4366, 0.6697], ["Al", 0.4852, 0.8249, 0.3097], ["Al", 0.3605, 0.1469, 0.7921], ["O", 0.6481, 0.8025, 0.2937], ["O", 0.5832, 0.3749, 0.5806], ["Al", 0.6565, 0.3154, 0.4477], ["Al", 0.9413, 0.3435, 0.9522], ["O", 0.5558, 0.3601, 0.3307], ["Al", 0.1193, 0.0247, 0.1552], ["Al", 0.3709, 0.5699, 0.4342], ["Y", 0.4474, 0.1874, 0.2748], ["O", 0.1431, 0.7244, 0.7175], ["O", 0.6063, 0.1121, 0.1806], ["O", 0.0818, 0.2815, 0.8832], ["O", 0.36, 0.5657, 0.0718], ["Al", 0.0624, 0.5767, 0.9707], ["O", 0.907, 0.0756, 0.8585], ["O", 0.3555, 0.805, 0.6101], ["Al", 0.3378, 0.6364, 0.9205], ["Al", 0.4372, 0.2902, 0.5494], ["O", 0.5794, 0.8308, 0.6836], ["O", 0.7195, 0.9905, 0.469], ["O", 0.9629, 0.8816, 0.6225], ["O", 0.753, 0.6596, 0.5027], ["Al", 0.5991, 0.4272, 0.1996], ["Al", 0.2389, 0.5007, 0.1576], ["O", 0.1492, 0.09, 0.0092], ["Al", 0.6014, 0.5689, 0.8555], ["Al", 0.303, 0.0538, 0.5467], ["O", 0.7486, 0.4477, 0.4442], ["O", 0.1984, 0.5602, 0.8856], ["O", 0.374, 0.633, 0.7599], ["O", 0.2718, 0.5102, 0.3115], ["Y", 0.6527, 0.2793, 0.7583], ["O", 0.46, 0.0177, 0.5854], ["Y", 0.2671, 0.871, 0.7751], ["O", 0.6016, 0.5872, 0.1854], ["Al", 0.1916, 0.2475, 0.9953], ["Al", 0.0272, 0.9058, 0.465], ["O", 0.4291, 0.0051, 0.8303], ["Y", 0.0483, 0.7665, 0.221], ["O", 0.9542, 0.4754, 0.048], ["O", 0.893, 0.6746, 0.7044], ["O", 0.9776, 0.4704, 0.8311], ["Al", 0.4868, 0.6554, 0.0981], ["O", 0.5686, 0.1914, 0.9423], ["Al", 0.8254, 0.7304, 0.9505], ["Al", 0.6442, 0.5325, 0.5615], ["O", 0.7856, 0.4326, 0.6786], ["Al", 0.7268, 0.6826, 0.2264], ["O", 0.7, 0.0042, 0.0075], ["Al", 0.7679, 0.9982, 0.8631], ["O", 0.7949, 0.3048, 0.9016], ["O", 0.9412, 0.238, 0.0812], ["O", 0.4528, 0.2324, 0.6999], ["O", 0.7559, 0.5929, 0.8992], ["Al", 0.9812, 0.2199, 0.2367], ["O", 0.474, 0.9783, 0.3483], ["O", 0.3315, 0.247, 0.9148], ["Al", 0.8351, 0.0999, 0.4395], ["O", 0.7967, 0.7597, 0.105], ["O", 0.1103, 0.1357, 0.2594], ["O", 0.9823, 0.7096, 0.9257], ["O", 0.7513, 0.394, 0.1705], ["Y", 0.7683, 0.809, 0.623], ["O", 0.2031, 0.8928, 0.1743], ["O", 0.8623, 0.5988, 0.2763], ["Al", 0.2268, 0.5893, 0.6991], ["O", 0.3049, 0.7944, 0.9545], ["O", 0.6149, 0.6072, 0.704], ["Al", 0.8573, 0.5641, 0.4358], ["O", 0.4009, 0.0278, 0.0834], ["O", 0.1931, 0.9431, 0.5102], ["O", 0.0765, 0.9213, 0.8284], ["Al", 0.8798, 0.3622, 0.5659], ["O", 0.9786, 0.0651, 0.4918], ["Y", 0.0281, 0.076, 0.6815], ["Al", 0.5652, 0.0292, 0.4662], ["O", 0.496, 0.3423, 0.1145]]}, "structure_after_r2scan": {"lattice_angstrom": [[10.954, -0.112, 0.005], [-0.112, 11.154, -0.05], [0.005, -0.05, 11.085]], "sites_fractional": [["O", 0.3598, 0.4153, 0.493], ["Al", 0.4797, 0.7023, 0.6482], ["O", 0.5588, 0.1856, 0.4488], ["O", 0.5478, 0.4197, 0.8702], ["Al", 0.9002, 0.4556, 0.1959], ["O", 0.5174, 0.6643, 0.9458], ["Y", 0.7443, 0.2205, 0.0748], ["Y", 0.1621, 0.422, 0.4609], ["Al", 0.5452, 0.0632, 0.0372], ["O", 0.9923, 0.2801, 0.6465], ["O", 0.7918, 0.2388, 0.5077], ["Al", 0.8491, 0.5432, 0.7759], ["O", 0.8514, 0.1364, 0.2803], ["Al", 0.4695, 0.3175, 0.963], ["O", 0.977, 0.9562, 0.0962], ["Y", 0.7824, 0.9475, 0.2145], ["Al", 0.5379, 0.9771, 0.7154], ["Al", 0.0737, 0.3717, 0.7514], ["O", 0.2066, 0.3554, 0.1038], ["Al", 0.3346, 0.88, 0.0847], ["O", 0.5091, 0.6108, 0.5116], ["O", 0.238, 0.0844, 0.6974], ["O", 0.4502, 0.7951, 0.1549], ["O", 0.1232, 0.6106, 0.1229], ["O", 0.9258, 0.8876, 0.3339], ["Al", 0.0033, 0.7803, 0.7625], ["O", 0.802, 0.8459, 0.8455], ["O", 0.3247, 0.1865, 0.4671], ["Al", 0.018, 0.0062, 0.9493], ["O", 0.6759, 0.0565, 0.7482], ["O", 0.2433, 0.6104, 0.5316], ["Al", 0.2492, 0.7723, 0.4869], ["O", 0.3697, 0.7341, 0.376], ["O", 0.9727, 0.4865, 0.512], ["O", 0.9913, 0.3709, 0.2938], ["O", 0.0998, 0.7636, 0.4108], ["O", 0.1854, 0.4375, 0.6688], ["Al", 0.4854, 0.824, 0.3095], ["Al", 0.3595, 0.146, 0.7907], ["O", 0.649, 0.801, 0.2947], ["O", 0.5823, 0.3748, 0.5793], ["Al", 0.6568, 0.3155, 0.4461], ["Al", 0.9418, 0.3453, 0.9524], ["O", 0.555, 0.3612, 0.3312], ["Al", 0.1203, 0.0248, 0.1543], ["Al", 0.3709, 0.5685, 0.4338], ["Y", 0.4445, 0.1888, 0.276], ["O", 0.1426, 0.7235, 0.7155], ["O", 0.6038, 0.119, 0.1811], ["O", 0.0805, 0.282, 0.881], ["O", 0.3587, 0.5666, 0.0705], ["Al", 0.0617, 0.579, 0.9712], ["O", 0.9068, 0.0736, 0.8602], ["O", 0.3555, 0.8028, 0.6105], ["Al", 0.3387, 0.6373, 0.9203], ["Al", 0.4345, 0.2917, 0.5491], ["O", 0.5793, 0.831, 0.6843], ["O", 0.7211, 0.9936, 0.464], ["O", 0.9634, 0.8815, 0.624], ["O", 0.7541, 0.6595, 0.5016], ["Al", 0.5978, 0.4265, 0.1997], ["Al", 0.2371, 0.5012, 0.1565], ["O", 0.1477, 0.0909, 0.0083], ["Al", 0.6004, 0.5683, 0.855], ["Al", 0.3045, 0.0521, 0.5446], ["O", 0.7501, 0.4484, 0.4466], ["O", 0.197, 0.5626, 0.8844], ["O", 0.3753, 0.6325, 0.7596], ["O", 0.2709, 0.51, 0.3102], ["Y", 0.6524, 0.2787, 0.7587], ["O", 0.4624, 0.0166, 0.5823], ["Y", 0.2681, 0.8703, 0.7749], ["O", 0.6018, 0.5857, 0.1864], ["Al", 0.1889, 0.2478, 0.9938], ["Al", 0.029, 0.9052, 0.4666], ["O", 0.4275, 0.0062, 0.8258], ["Y", 0.0477, 0.7645, 0.2229], ["O", 0.9533, 0.4769, 0.0484], ["O", 0.8918, 0.6744, 0.7063], ["O", 0.9778, 0.4708, 0.832], ["Al", 0.4883, 0.6545, 0.099], ["O", 0.5667, 0.1925, 0.9435], ["Al", 0.825, 0.731, 0.9525], ["Al", 0.6436, 0.5318, 0.5619], ["O", 0.7841, 0.4329, 0.6808], ["Al", 0.7284, 0.6818, 0.2298], ["O", 0.6969, 0.0052, 0.0095], ["Al", 0.7652, 0.9968, 0.8653], ["O", 0.7951, 0.3025, 0.9019], ["O", 0.9443, 0.243, 0.0818], ["O", 0.4513, 0.2322, 0.6981], ["O", 0.7559, 0.5923, 0.9006], ["Al", 0.9877, 0.2233, 0.235], ["O", 0.474, 0.9761, 0.3455], ["O", 0.33, 0.2454, 0.9136], ["Al", 0.8393, 0.1028, 0.4388], ["O", 0.7988, 0.7582, 0.1081], ["O", 0.1159, 0.1386, 0.2562], ["O", 0.9827, 0.7101, 0.9264], ["O", 0.7512, 0.3933, 0.1727], ["Y", 0.7687, 0.8055, 0.6255], ["O", 0.201, 0.8928, 0.1733], ["O", 0.8647, 0.5986, 0.2775], ["Al", 0.2254, 0.5894, 0.6995], ["O", 0.3056, 0.7937, 0.9531], ["O", 0.6163, 0.6084, 0.7042], ["Al", 0.8599, 0.5655, 0.4374], ["O", 0.3989, 0.0246, 0.0816], ["O", 0.1967, 0.9388, 0.5047], ["O", 0.0768, 0.9204, 0.8292], ["Al", 0.8784, 0.3646, 0.5672], ["O", 0.981, 0.0644, 0.4951], ["Y", 0.0259, 0.0777, 0.685], ["Al", 0.5666, 0.031, 0.4617], ["O", 0.4906, 0.3444, 0.1148]]}, "run_times": ["r²SCAN and HSE06 on the channel's crystal in our DFT code (4 atoms): 11 s on 16 vCPUs (Intel Xeon).", "melt and quench of the insulator on the channel with PET-MAD, 10 runs (302 atoms): 783 to 1,766 s each on 16 vCPUs (AMD EPYC, Intel Xeon).", "r²SCAN relaxation of the stack in our DFT code, 10 runs (392 atoms): 323 to 1,390 s each on 16 vCPUs (AMD EPYC, Intel Xeon).", "melt, quench and vibrations of the glass with PET-MAD, on its energy's gradient, 6 runs (115 atoms): 5,129 to 5,191 s each on 4 vCPUs (AMD EPYC).", "r²SCAN relaxation of the glass in our DFT code, 6 runs (115 atoms): 86 to 581 s each on 16 vCPUs (AMD EPYC, Intel Xeon).", "levels of the glass in our DFT code, once with HSE06 and twice with dielectric-dependent PBE0, 6 runs (115 atoms): 126 to 533 s each on 16 vCPUs (AMD EPYC, Intel Xeon)."]}